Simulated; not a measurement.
{"formula": "Mn3As", "space_group": "Cmcm", "property": "phonon-limited electrical resistivity", "method": {"name": "An attempt at harmonic phonons and their coupling to each spin's electrons by linear response in PBEsol, without spin–orbit coupling, and then at the Boltzmann equation with the spins held as they came out, whose result our own script scales to the converged plasma energies", "program": "dft"}, "notes": ["Magnons and disorder of the spins are left out. They add to the resistivity and mix the two spins' currents, the more so the nearer the ordering temperature is, which isn't calculated here.", "These numbers are for spins that are held in order, which can itself make directions differ. If the real crystal orders only below 300 K, or not at all, then at 300 K its current isn't polarised, and any disordered moments may scatter more than the phonons do.", "It's in PBEsol since we don't run r²SCAN's linear response on magnets.", "The remaining notes are on the crystal's structure and ground state.", "r²SCAN can give a metal moments that are too large, or that the real one lacks, and can choose the wrong order.", "r²SCAN's large moments on Mn made several metals' volumes over 5% too large in our tests."], "caution": "Some of these results are doubtful; see the notes after them.", "structure": {"cell": {"a": 3.846, "b": 16.517, "c": 3.85}, "sites": [["Mn", "4c", 0, 0.0562, 0.25], ["Mn", "4c", 0, 0.4448, 0.25], ["Mn", "4c", 0, 0.8148, 0.25], ["As", "4c", 0, 0.6613, 0.25]], "relaxed_in": "r²SCAN", "starting_structure": "a calculated one from the Materials Project"}, "values": {"resistivity_300K_microohm_cm": null}, "ground_state": {"method": "r²SCAN", "program": "dft", "energy_above_hull_meV_per_atom": 0, "magnetic_order": "antiferromagnetic"}, "notes_on_the_results": {"notes": ["No value is given. PBEsol loses or turns 59% of its moments, so the response would be of another state than the ground state's. Either state may be the real one.", "The run's numbers follow all the same. They may be far off.", "The DFT code relaxed the crystal again in PBEsol, starting from the ground state's magnetic order, where its volume is 19.9% smaller, its cell's proportions change by 2% and its atoms move by up to 0.12 Å. The moments within its atoms' spheres are 61% below the ground state's. Linear response gave its harmonic phonons and their coupling to each spin's electrons, on a mesh that stands for a supercell 12 Å wide.", "With the spins held as they came out, the Boltzmann equation gives a perfect crystal 93.3 μΩ cm from phonons at 300 K, as the inverse of its mean conductivity. It is 65.0 along a, 310 along b and 73.8 along c. The mean free path, weighted by the current, is 2.06 nm. That is so short that a real crystal's resistivity would begin to saturate.", "Carriers, in PBEsol: those of each spin have a plasma energy of 1.73 eV and 0.43 states per eV per atom, with λ = 0.55 and λ_tr = 0.56. λ_tr counts each collision by how much it turns the current.", "The two spins conduct alike along every direction, so the current isn't polarised.", "By Drude's formula, the resistivity is scaled from the plasma energies on the Fermi surface's mesh to the converged ones. On half as many points along each axis of that mesh, it differs by up to 3%. For a spin that carries much of the current, the density of states on the mesh for the Fermi surface is 3% above the converged one, so λ is probably about as much too high. The phonons' own mesh wasn't refined. At q = (0, 1, 0), q = (0, 1, 0.5), q = (0.5, 0.5, 0) and q = (0.5, 0.5, 0.5) in the reciprocal axes of the cell that is given, where a distortion would double the primitive cell, the phonons are merely interpolated, so an instability there could be missed."], "on_the_method": {"known_error": "It leaves out magnons and disorder of the spins, and in our tests it gave 0.24 to 0.79 times the measured resistivities of seven magnets that are ordered at 300 K, and Fe's current a polarisation of 21%, against 77% measured in a film (arXiv:2412.20531). Those runs had passed the checks that this one failed."}}, "run_times": {"this_property": ["PBEsol single point, 2 runs (8 atoms, spin-polarised): 9 s (72 k-points) and 50 s (1,080 k-points) on 4 vCPUs (AMD EPYC).", "PBEsol relaxation, 2 runs (8 atoms, spin-polarised): 15 s (384 k-points, 4 steps) and 20 s (320 k-points, 9 steps) on 16 vCPUs (AMD EPYC).", "PBEsol DFPT electron–phonon coupling with its ground state and Boltzmann resistivity (8 atoms, 540 k-points, 20-point q-mesh, 10,240-point fine k- and q-mesh, spin-polarised): 2.5 h on 60 vCPUs (Intel Xeon).", "Together these used 151 vCPU-hours."]}}